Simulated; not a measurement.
{"formula": "Nb4Ni2N", "space_group": "Fd-3m", "property": "plasma frequency and Fermi velocity", "method": {"name": "r²SCAN", "program": "The DFT code and BoltzTraP2 26.3.1", "known_error": "In our tests on 28 metals, its plasma frequencies missed the measured ones by 13% in the median and were mostly too high, most of all in the magnets Fe and FeSn, at 1.7 and 2.6 times the measured."}, "notes": ["BoltzTraP2 interpolated the bands from 56 irreducible k-points. The sums over the Fermi surface are at 300 K, without spin–orbit coupling. The plasma frequency is Drude's, unscreened. All electrons are taken to have one mean free path λ, which isn't calculated. Correlations that make electrons heavier are left out."], "values": {"plasma_frequency_eV": 2.02, "rms_fermi_velocity_1e5_m_per_s": 1.97, "resistivity_times_mean_free_path_1e-16_ohm_m2": 25.8}, "structure": {"origin_choice": 2, "cell": {"a": 11.586}, "sites": [["Nb", "16c", 0, 0, 0], ["Nb", "48f", 0.4423, 0.125, 0.125], ["Ni", "32e", 0.2042, 0.2042, 0.2042], ["N", "16d", 0.5, 0.5, 0.5]], "relaxed_in": "r²SCAN", "starting_structure": "a calculated one from the Materials Cloud three-dimensional crystals database, as copied in the data set Massive Atomic Diversity"}, "ground_state": {"method": "r²SCAN", "program": "dft", "energy_above_hull_meV_per_atom": 0, "magnetic_order": "none"}, "notes_on_the_results": {"notes": ["On their own k-mesh, these sums have 0.56 states per eV and atom at the Fermi level."]}, "run_times": {"this_property": ["r²SCAN single point with band energies, 5 runs (28 atoms, 5×5×5 k-mesh): from 12 s (bands at 16 k-points) to 87 s (bands at 320 k-points) on 16 vCPUs (AMD EPYC), summing to 3.5 min.", "BoltzTraP2, band interpolation and Boltzmann transport, 3 runs (28 atoms, 17 bands): from 3 s (16 irreducible k-points) to 4 s (56 irreducible k-points) on 4 vCPUs (Intel Xeon), summing to 10 s.", "Together these used 56 vCPU-minutes."]}}